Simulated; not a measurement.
{"formula": "BaBiRuO6", "space_group": "P312", "property": "phonon spectrum", "method": {"name": "harmonic phonons by finite displacements in r²SCAN", "program": "The DFT code for the forces and phonopy 4.13 for the dynamical matrices, with our own scripts for the force constants, their interpolation and the sums", "known_error": "In our tests of r²SCAN on magnetic insulators, mostly with a U, the highest optical frequency at Γ, without any longitudinal shift, was typically 1% from the measured one and at worst 35% (17 crystals), and the entropy, which lacks the spins' part, up to 22% too low (4). Those tests had phonopy's usual interpolation, and not this one, which hasn't been tested against measurement. It's least sure for the softest sound waves, which it can make too stiff or too soft, and so for the displacements, above all in layers, chains or molecules."}, "notes": ["The force constants are from frozen waves at 6 distinct wavevectors, on a superlattice that is at least 10 Å across.", "In its magnetic state the force constants repeat in a cell 2 times the primitive one, in which modes are counted.", "The LO–TO splitting is from Born charges and ε∞ found by perturbation theory with PBEsol+U, on the crystal as relaxed in PBEsol+U, with a U of 3.5 eV on Ru, so the longitudinal modes and the highest frequency are less sure than the rest.", "The modes are counted in a larger cell than the crystal's primitive one, and each wave holds several of the crystal's own. So Γ, the zone's boundary and a wave that doubles the cell are here the larger cell's, and no frequency counts as the crystal's value at one of those.", "The sums over the modes are given whether or not the crystal survives to each temperature, and leave out anharmonicity, thermal expansion and the spins' part.", "An instability between the calculated wavevectors could be missed, as could a weak one to a uniform strain.", "The Debye temperature is that of a Debye spectrum with the same mean frequency, and can lie far from the usual one, which rests on the sound waves.", "Wavevectors q are in the reciprocal axes of the conventional cell.", "The vibrations are calculated without spin–orbit coupling, which can shift them with such heavy atoms.", "The remaining notes are on the crystal's structure and ground state.", "The magnetic orders were compared without spin–orbit coupling, which is strong on Ru, and can change which is lowest.", "r²SCAN can choose the wrong magnetic order, or give one to a crystal that really has none."], "caution": "The crystal's structure or ground state is in some doubt; see the notes after the results.", "structure": {"cell": {"a": 5.432, "c": 5.736}, "sites": [["Ba", "1a", 0, 0, 0], ["Bi", "1d", "1/3", "2/3", 0.5], ["Ru", "1f", "2/3", "1/3", 0.5], ["O", "6l", 0.3918, 0.0242, 0.6959]], "relaxed_in": "r²SCAN", "starting_structure": "a calculated one from the Alexandria database"}, "values": {"has_imaginary_modes": false, "highest_frequency_cm-1": 649, "dispersion_in_the_larger_cell_cm-1": {"(ζ, 0, 0)": {"ζ = 0": [0, 0, 0, 29, 52, 78, 89, 92, 95, 95, 97, 104, 106, 153, 168, 174, 181, 183, 210, 224, 228, 232, 233, 234, 258, 266, 306, 307, 312, 328, 427, 434, 442, 446, 451, 456, 458, 466, 494, 503, 505, 519, 529, 540, 546, 551, 556, 558, 572, 584, 590, 604, 631, 648], "ζ = 1/4*": [29, 49, 50, 63, 74, 77, 79, 83, 95, 99, 102, 105, 108, 144, 169, 173, 182, 186, 207, 222, 225, 233, 236, 242, 242, 255, 303, 304, 318, 327, 426, 433, 442, 445, 452, 452, 458, 462, 502, 506, 510, 524, 529, 530, 546, 550, 555, 560, 572, 582, 594, 604, 631, 641], "ζ = 1/2": [29, 43, 52, 54, 76, 77, 82, 92, 95, 96, 104, 104, 152, 154, 169, 169, 182, 189, 209, 215, 215, 224, 234, 235, 236, 245, 300, 305, 324, 328, 427, 431, 441, 441, 445, 446, 465, 466, 499, 509, 517, 519, 537, 541, 544, 548, 550, 552, 572, 581, 602, 603, 631, 632]}, "(ζ, ζ, 0)": {"ζ = 0": [0, 0, 0, 29, 52, 78, 89, 92, 95, 95, 97, 104, 106, 153, 168, 174, 181, 182, 210, 224, 228, 232, 234, 234, 258, 266, 307, 308, 311, 328, 428, 434, 442, 446, 451, 457, 458, 466, 495, 501, 505, 519, 529, 540, 546, 551, 556, 558, 572, 584, 589, 604, 631, 648], "ζ = 1/3*": [52, 54, 55, 62, 75, 80, 83, 86, 88, 89, 101, 108, 129, 157, 170, 172, 177, 178, 209, 218, 223, 229, 234, 242, 246, 248, 295, 305, 322, 323, 425, 431, 443, 446, 451, 454, 455, 463, 489, 514, 515, 522, 524, 533, 537, 546, 555, 568, 575, 581, 598, 613, 629, 635], "ζ = 1/2": [29, 43, 52, 54, 76, 77, 82, 92, 95, 96, 104, 104, 152, 154, 169, 169, 182, 189, 209, 215, 215, 224, 234, 235, 236, 245, 300, 305, 324, 328, 427, 431, 441, 441, 445, 446, 465, 466, 499, 509, 517, 519, 537, 541, 544, 548, 550, 552, 572, 581, 602, 603, 631, 632]}, "(0, 0, ζ)": {"ζ = 0": [0, 0, 0, 29, 52, 78, 89, 90, 92, 95, 102, 104, 138, 153, 168, 174, 175, 182, 210, 224, 231, 232, 233, 234, 234, 266, 306, 307, 308, 328, 427, 429, 434, 442, 446, 455, 458, 459, 466, 499, 505, 505, 519, 529, 540, 546, 551, 572, 584, 585, 604, 630, 634, 648], "ζ = 1/4*": [31, 33, 42, 52, 55, 67, 84, 85, 91, 100, 100, 105, 140, 153, 166, 168, 172, 186, 212, 220, 230, 233, 234, 235, 239, 261, 305, 308, 311, 325, 427, 430, 432, 443, 446, 452, 458, 459, 466, 504, 508, 513, 522, 529, 537, 544, 553, 579, 580, 581, 601, 631, 637, 649], "ζ = 1/2": [43, 50, 50, 54, 76, 76, 76, 76, 82, 95, 104, 108, 139, 154, 163, 165, 169, 189, 215, 216, 231, 232, 236, 236, 243, 253, 303, 310, 313, 323, 426, 429, 431, 443, 447, 452, 456, 460, 466, 511, 516, 516, 517, 529, 539, 545, 552, 576, 576, 581, 601, 632, 644, 645]}}, "density_of_states": {"bin_width_cm-1": 40, "percent_of_modes": [1, 11, 11, 3, 7, 11, 4, 5, 3, 0, 4, 11, 6, 10, 7, 5, 1]}, "mean_frequency_cm-1": 324, "mean_frequency_by_element_cm-1": {"Ba": 87, "Bi": 143, "Ru": 255, "O": 405}, "debye_temperature_of_the_mean_frequency_K": 621, "widest_gap_cm-1": 95, "branch_groups": [{"branches": 18, "range_cm-1": [0, 190], "kinetic_energy_percent": {"Ba": 33, "O": 29, "Bi": 26, "Ru": 12}}, {"branches": 8, "range_cm-1": [201, 266], "kinetic_energy_percent": {"O": 69, "Ru": 19, "Bi": 11}}, {"branches": 4, "range_cm-1": [294, 328], "kinetic_energy_percent": {"O": 72, "Ru": 24}}, {"branches": 24, "range_cm-1": [423, 649], "kinetic_energy_percent": {"O": 93}}], "zero_point_energy_meV_per_atom": 60.2, "vibrational_free_energy_meV_per_atom": {"50 K": 60, "100 K": 57, "200 K": 45, "298 K": 25, "600 K": -74, "1000 K": -261}, "vibrational_entropy_J_per_K_mol_atoms": {"50 K": 2.8, "100 K": 7.5, "200 K": 16.1, "298 K": 23.2, "600 K": 38.5, "1000 K": 50.7}, "isochoric_heat_capacity_J_per_K_mol_atoms": {"50 K": 4.6, "100 K": 9.2, "200 K": 16.0, "298 K": 19.7, "600 K": 23.4, "1000 K": 24.3}, "isochoric_specific_heat_at_298_K_J_per_g_K": 0.326, "mean_on_site_force_constant_N_per_m": {"Ba": 74, "Bi": 414, "Ru": 545, "O": 180}, "rms_displacement_along_one_axis_at_298_K_Å": {"Ba": 0.103, "Bi": 0.081, "Ru": 0.08, "O": 0.105}, "rms_displacement_along_one_axis_at_0_K_Å": {"Ba": 0.04, "Bi": 0.03, "Ru": 0.034, "O": 0.06}, "rms_displacement_by_axis_at_298_K_Å": {"Ba": {"c": 0.085, "perpendicular to c": 0.11}, "Bi": {"c": 0.094, "perpendicular to c": 0.073}, "Ru": {"c": 0.094, "perpendicular to c": 0.071}, "O": {"c": 0.11, "perpendicular to c": 0.103}}}, "ground_state": {"method": "r²SCAN", "program": "dft", "energy_above_hull_meV_per_atom": 12, "magnetic_order": "antiferromagnetic"}, "notes_on_the_results": {"notes": ["For the interpolation, each force constant, apart from the dipoles' part, which is summed by Ewald's method, is shared among its pair's periodic images, with weights that fall as the seventh power of their distance, and the shares are then adjusted to meet Born and Huang's conditions of rotational invariance and zero stress. That leaves the modes at the superlattice's own wavevectors as they were calculated.", "At Γ the optical modes are at 29, 52, 78, 89, 90, 92, 95, 97, 104, 106, 153, 168, 174, 175, 182, 210, 224, 228, 231, 232, 234, 234, 266, 306, 307, 308, 328, 427, 429, 434, 442, 446, 455, 457, 459, 466, 499, 505, 505, 519, 529, 540, 546, 551, 556, 572, 584, 585, 604, 631 and 648 cm⁻¹. That is without the field of a longitudinal wave, which raises no mode above the highest.", "On the zone's boundary, where a wave doubles the cell, the lowest mode at each point is 29 cm⁻¹ at q = (1/2, 0, 0), 42 cm⁻¹ at q = (1/4, 0, 1/4), 43 cm⁻¹ at q = (1/4, 1/4, 1/4), 43 cm⁻¹ at q = (0, 0, 1/2) and 65 cm⁻¹ at q = (1/2, −1/4, 1/4). The softest has 43% of its kinetic energy on Ba, 29% on Bi, 17% on O and 11% on Ru, and moves the atoms mostly perpendicular to c.", "The forces are those of its calculated antiferromagnetic order at 0 K.", "The dispersion's lines are in the reciprocal axes of the conventional cell, and run from Γ up to the wave that doubles the cell in which modes are counted, so each point also has the modes that are folded onto it. A point with * is interpolated, which is least sure for the lowest branches, and can make a real mode imaginary, or an imaginary one real. At ζ = 0 the longitudinal modes have their shift for that direction. The moments make some equivalent directions unlike. Each line is only one of those, and its indices don't say which.", "The remaining notes are on the crystal's structure and ground state.", "A non-collinear magnetic order, of which none was calculated, is likely to be lower.", "In its magnetic order, a distortion shifts atoms by up to 0.01 Å, which is averaged out in the structure that is given.", "Without a U, the gap in r²SCAN of a compound with moments on an open d shell can be several times too narrow."]}, "run_times": {"this_property": ["r²SCAN single point, 247 runs (spin-polarised): from 66 s (36 atoms, 120 k-points) to 3.3 min (72 atoms, 60 k-points) on 16 vCPUs (AMD EPYC), summing to 9.3 h.", "PBEsol+U single point (36 atoms, 18 k-points, spin-polarised): 47 s on 4 vCPUs (AMD EPYC).", "PBEsol+U single point (36 atoms, 75 k-points, spin-polarised): 36 s on 16 vCPUs (AMD EPYC).", "PBEsol+U relaxation (36 atoms, 18 k-points, spin-polarised, 5 steps): 22 s on 16 vCPUs (AMD EPYC).", "PBEsol+U single point with band energies, 2 runs (36 atoms, 75 k-points, spin-polarised): 97 s (bands at 47 k-points) and 2.2 min (bands at 107 k-points) on 16 vCPUs (AMD EPYC).", "PBEsol+U DFPT permittivity and Born charges with their ground state (36 atoms, 45 k-points, further k-points of its own for the field's response, spin-polarised): 8.7 min on 16 vCPUs (AMD EPYC).", "phonopy, phonon spectrum and thermal properties from given force constants (18 atoms): 5 s on 4 vCPUs (AMD EPYC).", "phonopy, phonon spectrum and thermal properties from given force constants (18 atoms): 65 s on 1 vCPU (Intel Xeon).", "phonopy, phonon density of states from given force constants (18 atoms): 22 s on 1 vCPU (Intel Xeon).", "phonopy, phonon dispersion from given force constants (18 atoms): 1 s on 1 vCPU (Intel Xeon).", "Together these used 153 vCPU-hours."]}}